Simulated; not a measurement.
{"formula": "Rb3Ta(O2)4", "space_group": "I-42m", "property": "piezoelectric response", "method": {"name": "r²SCAN, from the Berry phases and stresses of strained cells, the Born charges and the vibrations at Γ, at 0 K", "program": "dft", "known_error": "In our tests of r²SCAN on three crystals like wurtzite, d₃₃ was 2 to 20% from the measured one, and a soft crystal's coefficients, or those whose electrons' and atoms' parts largely cancel, can be much further off."}, "notes": ["The coefficients are the independent ones of one domain, in Voigt's notation, with x along a and y in the plane of a and b. e is for a held strain, and d for a free crystal. Both change sign in the inverted crystal.", "The values leave out spin–orbit coupling.", "The remaining notes are on the crystal's structure and ground state.", "In a wide-gap oxide of Ti, V, Nb, Ta, Mo or W, the gap in r²SCAN is typically 0 to 15% below the measured edge of absorption, by our tests."], "values": {"largest_longitudinal_e_C_per_m2": 0.21, "largest_longitudinal_d_pC_per_N": 8.6, "largest_shear_d_pC_per_N": 26.7, "size_of_hydrostatic_d_pC_per_N": 0.0, "largest_longitudinal_g_mV_m_per_N": 119, "largest_thickness_coupling_k2_percent": 1.3, "largest_shear_thickness_coupling_k2_percent": 5.2, "largest_clamped_film_e31f_C_per_m2": 0.45, "largest_harvesting_figure_GPa": 2.3, "e_C_per_m2": {"e14": -0.1, "e36": -0.36}, "d_pC_per_N": {"d14": -8.9, "d36": -26.7}, "elastic_constants_GPa": {"C11": 78.1, "C12": 25.5, "C13": 16.0, "C33": 48.7, "C44": 10.9, "C66": 13.3}}, "structure": {"cell": {"a": 7.096, "c": 7.977}, "sites": [["Rb", "2a", 0, 0, 0], ["Rb", "4d", 0, 0.5, 0.25], ["Ta", "2b", 0, 0, 0.5], ["O", "8i", 0.135, 0.135, 0.3153], ["O", "8i", 0.2045, 0.2045, 0.4809]], "relaxed_in": "r²SCAN", "starting_structure": "a calculated one from the Materials Project"}, "ground_state": {"method": "r²SCAN", "program": "dft", "energy_above_hull_meV_per_atom": 96, "magnetic_order": "none"}, "notes_on_the_results": {"notes": ["The longitudinal e is largest in size along (x, y, z) = (0.58, 0.58, 0.58), at −0.21 C/m². Of that, +0.16 comes from the electrons with the atoms held, and −0.37 from the atoms' shifts.", "A plate's most nearly longitudinal thickness vibration has a coupling k² of up to 1.3%, with the plate's normal along (x, y, z) = (0.56, 0.56, 0.62). Along it, the static permittivity with the cell held is 8.2, and the stiffness against stretching is 50 GPa. A shear thickness vibration's k² is up to 5.2%, with the normal along (x, y, z) = (0.74, 0.00, 0.67). Its motion is along (x, y, z) = (0.00, 1.00, 0.00), with an e of 0.23 C/m² in size and a stiffness at zero field of 12.2 GPa. The static permittivity along that normal is 8.6.", "In a film that its substrate holds in the plane, the transverse coefficient e₃₁,f, which is the charge on its faces for a stretch in the plane, is up to 0.45 C/m² in size, with the film's normal along (x, y, z) = (0.35, 0.35, 0.87). With that normal, e₃₁,f is +0.45 C/m² for a stretch along (x, y, z) = (0.71, −0.71, 0.00), against −0.06 for one across that. Of the +0.45, −0.23 comes from the electrons with the atoms held, and +0.68 from the atoms' shifts, to which the vibration at 41 cm⁻¹ (76% Rb, 13% Ta and 11% O, by kinetic energy) gives +0.42. The harvesting figure e₃₁,f²/ε is up to 2.3 GPa, with the normal along (x, y, z) = (0.41, 0.41, 0.82), where the film's relative permittivity is 9.9.", "In size, the largest longitudinal d is 8.6 pC/N, along (x, y, z) = (0.58, 0.58, 0.58). The largest voltage coefficient g of a plate with electrodes on its faces, which is d over the free crystal's permittivity, both along its normal, is 119 mV m/N, along (x, y, z) = (0.62, 0.62, 0.49). The largest shear coefficient of any cut is 26.7 pC/N in size, with the field along c, and the shear in the plane normal to the field. The crystal isn't polar, so an equal pressure on all sides gives no polarisation."]}, "run_times": {"this_property": ["r²SCAN DFPT Γ-point phonons, permittivity and Born charges with their ground state (12 atoms, 75 k-points, further k-points of its own for the field's response): 15 s on 16 vCPUs (AMD EPYC).", "r²SCAN single point with Berry-phase polarisation, 5 runs (12 atoms, 4×4×4 k-mesh): 6 to 8 s each on 4 vCPUs (AMD EPYC), summing to 36 s.", "Together these used 6.4 vCPU-minutes."]}}